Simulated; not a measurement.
{"formula": "Sr6Bi2AsP", "space_group": "P2_1/c", "property": "relaxed structure and formation energy", "method": {"name": "r²SCAN+rVV10", "program": "our DFT code", "known_error": "On compounds with a large volume per atom in our tests, it missed measured formation enthalpies by 0.06 eV per atom and volumes by 1.7% on average. Its competing phases and elements may have used one too. Put on one zero, their energies agreed within 0.13 meV per atom in nine of ten, but about one magnetic run in fifty ended in another state."}, "notes": ["A learned potential took the relaxation's first steps, and DFT finished it. No distortion of lower symmetry was looked for, except any that an order of spins or orbitals brings, so the crystal may be unstable against one.", "The values with spin–orbit coupling rest on a further run, with no atom moved. All the others leave it out. In our tests on six compounds, our DFT code and VASP differed by 0.01 eV per atom on average in the coupling's effect on the formation energy.", "The hull is built from a list of measured and predicted phases of these elements, in the same method. Most of those were relaxed by a learned potential and then loosely by DFT, which in a few left the potential's cell as it was.", "Without spin–orbit coupling, which lowers free atoms of Tl, Pb, Bi and Po, the cohesive energy is too high.", "A label such as Sr1 counts that element's sites, in the structure's order.", "Our list of phases has no other structure of this formula, so none was compared.", "Without spin–orbit coupling, the gap in r²SCAN+rVV10 of a compound of Pb, Bi or Po can be far wider than the real one, as it is in PbTe and Bi₂Te₃.", "With spin–orbit coupling a gap in r²SCAN+rVV10 is usually too narrow, so it needn't be nearer the real one than the gap without."], "values": {"formation_energy_eV_per_atom": -1.226, "energy_above_hull_meV_per_atom": 4, "cohesive_energy_eV_per_atom": 3.56, "band_gap_eV": 1.02, "gap_is_direct": true, "least_direct_gap_eV": 1.02, "density_g_per_cm3": 4.64, "volume_Å3_per_atom": 37.53, "magnetic_order": "none", "formation_energy_with_spin_orbit_eV_per_atom": -1.216, "band_gap_with_spin_orbit_eV": 0.79, "least_direct_gap_with_spin_orbit_eV": 0.79, "dimensions_of_bonding": 3, "is_polar": false, "nearest_neighbours_Å": {"Sr–P": 2.97, "Sr–As": 3.02, "Sr–Bi": 3.37}, "neighbours": {"Sr1": "1 P at 2.99 Å, 1 As at 3.07 Å and 3 Bi (1 at 3.39, 1 at 3.72 and 1 at 3.99 Å)", "Sr2": "1 P at 3.02 Å, 1 As at 3.04 Å and 3 Bi (1 at 3.39, 1 at 3.71 and 1 at 4.00 Å)", "Sr3": "1 P at 2.97 Å, 1 As at 3.02 Å and 2 Bi at 3.37 Å [SrPAsBi₂, with angles of 91 to 141°]", "Bi": "8 Sr at 3.37 to 4.00 Å [1 more Sr at 4.80 Å]", "As": "6 Sr (2 at 3.02, 2 at 3.04 and 2 at 3.07 Å) [AsSr₆ octahedron, angles 86 to 94°]", "P": "6 Sr (2 at 2.97, 2 at 2.99 and 2 at 3.02 Å) [PSr₆ octahedron, angles 87 to 93°]"}, "lowest_mixture_of_other_formulas": [{"formula": "Sr3BiAs", "space_group": "Pmmn", "share_of_atoms": 0.5, "formation_energy_eV_per_atom": -1.238, "structure_is_by_analogy": true}, {"formula": "Sr3BiP", "space_group": "Pnma", "share_of_atoms": 0.5, "formation_energy_eV_per_atom": -1.222, "structure_is_by_analogy": true}], "energy_above_that_mixture_meV_per_atom": 4}, "structure": {"cell": {"a": 7.91, "b": 8.39, "c": 13.8, "beta": 124.96}, "sites": [["Sr", "4e", 0.136, 0.1923, 0.4429], ["Sr", "4e", 0.2541, 0.6968, 0.4422], ["Sr", "4e", 0.3669, 0.0479, 0.2524], ["Bi", "4e", 0.2286, 0.0711, 0.7499], ["As", "2a", 0, 0, 0], ["P", "2d", 0.5, 0, 0.5]], "relaxed_in": "r²SCAN+rVV10", "before_relaxation": {"source": "a calculated one from the Alexandria database", "space_group": "P2_1/c", "cell": {"a": 7.978, "b": 8.447, "c": 13.932, "beta": 124.87}, "sites": [["Sr", "4e", 0.1381, 0.1924, 0.4438], ["Sr", "4e", 0.2544, 0.6978, 0.443], ["Sr", "4e", 0.3647, 0.0459, 0.2527], ["Bi", "4e", 0.228, 0.0709, 0.7497], ["As", "2a", 0, 0, 0], ["P", "2d", 0.5, 0, 0.5]]}}, "notes_on_the_results": {"notes": ["The formation energy is relative to fcc Sr (ferromagnetic in r²SCAN+rVV10, unlike the real metal; the moments lower it by about 8 meV per atom), rhombohedral Bi, grey As and black P (measured enthalpies usually start from red P or else from white P, which lies higher).", "The relaxed crystal is itself among the listed phases, one from Alexandria.", "No moments survive from a start with parallel spins.", "The band gap is direct, at Γ."]}, "run_times": {"relaxation_and_ground_state": ["The learned potential PET-MAD, first guess at the structure, which DFT may not use (20 atoms): 9 s on 4 vCPUs (Intel Xeon).", "Our DFT code, r²SCAN+rVV10 single point (20 atoms, 18 k-points, spin-polarised): 10 s on 16 vCPUs (AMD EPYC).", "Our DFT code, r²SCAN+rVV10 single point (20 atoms, 8 k-points): 22 s on 4 vCPUs (AMD EPYC).", "Our DFT code, r²SCAN+rVV10 relaxation, 2 runs (20 atoms): 19 s (60 k-points, 2 steps) and 20 s (24 k-points, 5 steps) on 16 vCPUs (AMD EPYC).", "Our DFT code, r²SCAN+rVV10 single point with band energies, 4 runs (20 atoms, 18 k-points): from 10 s (bands at 5 k-points) to 19 s (bands at 55 k-points) on 16 vCPUs (AMD EPYC), summing to 53 s.", "Our DFT code, r²SCAN+rVV10+SOC single point with band energies, 2 runs (20 atoms, 8 k-points): 31 s (bands at 13 k-points) and 39 s (with a search for the band edges over many further k-points) on 16 vCPUs (AMD EPYC).", "Together these used 48 vCPU-minutes."]}}